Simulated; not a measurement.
{"formula": "Sr3Ag2Bi4", "space_group": "C2/m", "property": "optical response and colour of a metal", "method": {"name": "r²SCAN+rVV10", "program": "dft", "known_error": "In our tests on 21 metals, its reflectance near 633 nm missed the measured one by 4 percentage points in the median, but by 19 to 28 in copper, TiN and AuAl₂, and in an earlier test by 38 in VN."}, "notes": ["The spectrum is that of independent particles, without local fields or spin–orbit coupling. The free electrons' damping isn't calculated, but taken as 0.1 eV. The transitions between bands are smeared by 0.1 eV, and their lifetimes, which would smooth peaks and dips, are left out.", "A reflectance is a flat surface's at normal incidence, and the colour is that of its mirror reflection in daylight. They and ε are means over polarisations. The film is free-standing and has that mean ε, and the sunlight is AM1.5G. The sphere is far smaller than the wavelength, and a value for a range is a mean over photon energy. The dip is the lowest clear local minimum from 390 to 750 nm, and its place is only rough.", "r²SCAN+rVV10 puts the filled d bands of Ag too high, so any transitions from them begin too low, in a true metal by some tenths of an eV.", "The lowest plasmon is taken as the first energy at which ε₁ rises through zero with an ε₂ under 2, or under 5 if that zero is sharp. The strongest peak of energy loss can lie far higher. Over 8 eV ε₁ often grazes zero, so the plasmon can be many eV wide, and another zero could have counted. Its energy hasn't been tested against measurement."], "caution": "The crystal's structure or ground state is in some doubt; see the notes after the results.", "structure": {"cell": {"a": 12.883, "b": 4.785, "c": 9.503, "beta": 107.19}, "sites": [["Sr", "2a", 0, 0, 0], ["Sr", "4i", 0.3753, 0, 0.3096], ["Ag", "4i", 0.2891, 0, 0.6044], ["Bi", "4i", 0.0797, 0, 0.3755], ["Bi", "4i", 0.2941, 0, 0.9161]], "relaxed_in": "r²SCAN+rVV10", "starting_structure": "a calculated one from the Alexandria database"}, "values": {"unscreened_plasma_energy_of_free_electrons_eV": 1.69, "least_unscreened_plasma_energy_over_polarisations_eV": 0.56, "polarisation_of_plasmon_and_onset": "in the direction in which the crystal conducts best", "lowest_plasmon_eV": 10.91, "interband_onset_eV": null, "reflectance_percent": {"450 nm": 47, "550 nm": 43, "633 nm": 40, "650 nm": 40}, "permittivity_at_633_nm": {"ε1": 6.0, "ε2": 11}, "dip_in_reflectance": {"wavelength_nm": 610, "reflectance_percent": 40}, "interband_ε2": {"0.5 eV": 42, "0.75 eV": 36, "1 eV": 27, "1.25 eV": 19, "1.5 eV": 12, "2 eV": 11, "3 eV": 14, "5 eV": 6.4}, "colour_CIELAB": {"L*": 71, "a*": -1, "b*": -6, "C*": 6}, "sunlight_absorbed_by_an_opaque_piece_percent": 50, "daylight_through_a_10_nm_film_percent": 34, "width_of_hyperbolic_range_eV": 0.05, "absorption_of_a_small_sphere_in_water_um2_per_um3": {"400 to 700 nm": 15, "700 to 1350 nm": 6.5}, "mean_interband_ε2_from_800_to_2500_nm": 27}, "ground_state": {"method": "r²SCAN+rVV10", "program": "dft", "energy_above_hull_meV_per_atom": 72, "magnetic_order": "none"}, "notes_on_the_results": {"notes": ["The free electrons' plasma energy is 1.69 eV (2.5 at 23° from c, 1.4 along b and 0.6 at 40° from a). The plasmon is given for light polarised in the direction in which the crystal conducts best. That polarisation's ε₁ first rises through zero at 0.44 eV, but with an ε₂ of 94 that is too damped to count as a plasmon. The lowest zero that is sharp, or has little loss, is the plasmon at 10.91 eV.", "Up to 8 eV, the mean ε₂ of the transitions between bands has a local peak of 16 at 2.8 eV. For light polarised in the direction in which the crystal conducts best, the ε₂ of the transitions between bands is already over 1 at 0.3 eV, the lowest energy that is looked at, so no onset is given. A clear window, in which it stays under 1 just above the plasmon, is looked for only where the plasmon lies under 5 eV.", "At 633 nm, depending on the polarisation, the reflectance runs from 38 to 42%, a contrast of 4 points.", "Between 0.5 and 5 eV, a small sphere of it in water absorbs with its most prominent peak at 1.68 eV, where its cross-section for each volume is 13 μm² per μm³ and ε is −3.8 + 9.2i for the polarisation that absorbs most. By 5 eV that cross-section has risen further, to 84. The sphere's plasmon needs ε₁ near −3.5 and a small ε₂.", "From 1.36 eV to 1.41 eV the crystal is hyperbolic: ε₁ is negative for one polarisation and positive for another, and in both larger in size than ε₂. The loss matters least at 1.40 eV, where ε is −14 + 14i at 27° from c and 17 + 13i at 45° from a. Its lower end is set by the negative ε₁, and just beyond it ε is −15 + 15i at 27° from c. Its upper end is set by the negative ε₁, and just beyond it ε is −13 + 13i at 28° from c.", "The remaining notes are on the crystal's structure and ground state.", "The ground state's bands, in r²SCAN+rVV10, touch or overlap only slightly, and that functional can close a real gap."]}, "run_times": {"this_property": ["r²SCAN+rVV10 single point with independent-particle optics (9 atoms, 240 k-points, 156 bands, k·p interpolation between the k-points): 76 s on 16 vCPUs (AMD EPYC)."]}}